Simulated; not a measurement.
{"formula": "PtAuSn2", "space_group": "P-3m1", "property": "plasma frequency and Fermi velocity", "method": {"name": "r²SCAN", "program": "The DFT code and BoltzTraP2 26.3.1", "known_error": "In our tests on 28 metals, its plasma frequencies missed the measured ones by 13% in the median and were mostly too high, most of all in the magnets Fe and FeSn, at 1.7 and 2.6 times the measured."}, "notes": ["BoltzTraP2 interpolated the bands from 290 irreducible k-points. The sums over the Fermi surface are at 300 K, without spin–orbit coupling. The plasma frequency is Drude's, unscreened. All electrons are taken to have one mean free path λ, which isn't calculated. Correlations that make electrons heavier are left out."], "values": {"plasma_frequency_eV": 6.36, "rms_fermi_velocity_1e5_m_per_s": 8.55, "resistivity_times_mean_free_path_1e-16_ohm_m2": 11.3, "lowest_plasma_frequency_eV": 5.5, "highest_plasma_frequency_eV": 6.75, "resistivity_times_mean_free_path_along_best_axis_1e-16_ohm_m2": 10.4, "resistivity_times_mean_free_path_along_worst_axis_1e-16_ohm_m2": 13.9}, "structure": {"cell": {"a": 4.23, "c": 5.548}, "sites": [["Pt", "1a", 0, 0, 0], ["Au", "1b", 0, 0, 0.5], ["Sn", "2d", "1/3", "2/3", 0.2287]], "relaxed_in": "r²SCAN", "starting_structure": "a calculated one from the Open Quantum Materials Database"}, "ground_state": {"method": "r²SCAN", "program": "dft", "energy_above_hull_meV_per_atom": 12, "magnetic_order": "none"}, "notes_on_the_results": {"notes": ["The plasma frequency is 6.75 eV in the ab plane and 5.50 along c, with a root mean square of 6.36. On their own k-mesh, these sums have 0.45 states per eV and atom at the Fermi level.", "The resistivity times λ is 10.4 × 10⁻¹⁶ Ω m² in the ab plane and 13.9 along c, with a harmonic mean of 11.3."]}, "run_times": {"this_property": ["r²SCAN single point with band energies, 3 runs (4 atoms, 486 k-points): from 10 s (bands at 101 k-points) to 15 s (bands at 320 k-points) on 4 vCPUs (AMD EPYC), summing to 37 s.", "BoltzTraP2, band interpolation and Boltzmann transport, 2 runs (4 atoms, 4 bands): 9 s (101 irreducible k-points) and 12 s (290 irreducible k-points) on 4 vCPUs (Intel Xeon).", "Together these used 3.9 vCPU-minutes."]}}